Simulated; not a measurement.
{"formula": "CaAgP", "space_group": "P4/nmm", "property": "refractive index and optical absorption", "method": {"name": "r²SCAN by independent particles, moved to HSE06's gap, without excitons, local fields, phonons or spin–orbit coupling", "program": "dft", "known_error": "In our tests on 54 crystals with direct gaps over 1.2 eV, it missed the refractive index measured below the gap by 3% on average, while Abbe numbers were about a quarter too high, and absorption near the edge was often only half the measured."}, "notes": ["The onsets share the error of HSE06's gap. In our tests on 80 compounds of Cu or Ag, HSE06 missed the measured gap by 0.35 eV on average, and was usually too narrow."], "caution": "Some of these results are doubtful; see the notes after them.", "structure": {"origin_choice": 2, "cell": {"a": 4.159, "c": 7.108}, "sites": [["Ca", "2c", 0.25, 0.25, 0.3336], ["Ag", "2a", 0.75, 0.25, 0], ["P", "2c", 0.25, 0.25, 0.7468]], "relaxed_in": "r²SCAN", "starting_structure": "a calculated one from the Alexandria database"}, "values": {"refractive_index_at_long_wavelengths": 3.31, "electronic_permittivity": 11.0, "refractive_index_at_589_nm": 3.7, "refractive_index_at_589_nm_by_polarisation": {"across c": 3.46, "along c": 4.14}, "birefringence_at_long_wavelengths": 0.052, "birefringence_at_589_nm": 0.681, "abbe_number": null, "onset_of_direct_absorption_at_1_per_μm_eV": 0.95, "onset_above_band_gap_eV": 0.09, "onset_of_direct_absorption_at_10_per_μm_eV": 2.31, "direct_absorption_at_589_nm_per_μm": 7.7, "efficiency_of_an_ideal_solar_cell_0.5_μm_thick_by_direct_absorption_percent": 25.5}, "ground_state": {"method": "r²SCAN", "program": "dft", "energy_above_hull_meV_per_atom": 62, "magnetic_order": "none"}, "notes_on_the_results": {"notes": ["Every transition is moved up by 0.26 eV, which makes the least direct gap 0.86 eV, as in HSE06. That is also its band gap.", "The transition across r²SCAN's least direct gap, at Γ, is allowed: its Kane energy 2|p|²/m is 2.82 eV, as a mean over polarisations (4.2 across c and 0.00 along c). That is summed over the 2 transitions within about 0.03 eV of the lowest.", "Some polarisation reaches 1 per μm at 0.90 eV, and at 1.58 eV all of them do, a spread of 0.68 eV. By axis, it is first reached at 0.90 eV across c and 1.58 eV along c.", "Up to 8 eV, the mean ε₂, smoothed by 0.1 eV, has peaks of 3.3 at 1.4 eV and 23 at 3.0 eV.", "Light of 589 nm lies above the direct gap, so the index there is the real part of a complex one, which we haven't tested and which can change fast with the wavelength. The mean index rises by 0.6434 from 656 to 486 nm, for an Abbe number of 4.2, which doesn't count, since the crystal absorbs at or near those wavelengths.", "Sunlight (AM1.5G) offers 52.2 mA/cm² above the band gap of 0.86 eV, of which a film 500 nm thick on a mirror, with no reflection at its front, absorbs 48.7. With only the radiative loss of a perfect absorber with that gap, a film's efficiency would be 25.5%.", "The remaining notes are on the crystal's structure and ground state.", "The crystal lies 62 meV per atom above another structure of this formula, a measured one (COD 7209300) in space group P-62m.", "At its size, the gap in r²SCAN is typically 20 to 40% too narrow, by our tests, and can be under half the real one."]}, "run_times": {"this_property": ["HSE06 single point with band energies (6 atoms, 128 k-points, bands at 3 k-points): 18 s on 16 vCPUs (Intel Xeon).", "r²SCAN single point with independent-particle optics (6 atoms, 294 k-points, 147-point k-mesh for the optics, 69 bands, k·p interpolation between the k-points): 34 s on 4 vCPUs (Intel Xeon).", "r²SCAN single point with independent-particle optics (6 atoms, 294 k-points, 1 k-point for the optics, 20 empty bands): 13 s on 4 vCPUs (Intel Xeon).", "Together these used 7.9 vCPU-minutes."]}}